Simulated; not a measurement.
{"formula": "Ba2HgS5", "space_group": "Pnma", "property": "large polarons", "method": {"name": "r²SCAN+rVV10, by Fröhlich's model and Feynman's solution of it, from the band masses, the Born charges and the vibrations at Γ, with the response to a field in r²SCAN", "program": "dft", "known_error": "In our tests on six simple semiconductors and halides, the electrons' coupling lay within 20% of the value that follows from measurements in five (listed by Devreese, arXiv:cond-mat/0004497) and was half of it in CuCl (whose measured phonon we took from memory), and holes, edges of d or f bands and compounds of Pb, Bi or Po weren't tested."}, "notes": ["Spin–orbit coupling is left out. Where an edge is made of the levels of Hg, other than s levels, it can change that carrier's mass severalfold, and the other values change with the mass.", "Masses are in electron masses, at the polar phonons' energy from each band edge, and α is the Fröhlich coupling. The model leaves out short-range forces, which can trap a carrier whatever its α.", "Here k is in the reciprocal vectors of the cell that is given.", "The remaining notes are on the crystal's structure and ground state.", "The gap in r²SCAN+rVV10 is typically 20 to 30% too narrow, by our tests."], "structure": {"cell": {"a": 12.203, "b": 8.611, "c": 8.334}, "sites": [["Ba", "8d", 0.1878, 0.0067, 0.1431], ["Hg", "4c", 0.4915, 0.25, 0.9845], ["S", "4c", 0.1771, 0.25, 0.4448], ["S", "4c", 0.3056, 0.25, 0.9097], ["S", "4c", 0.4725, 0.25, 0.4296], ["S", "8d", 0.068, 0.5499, 0.8024]], "relaxed_in": "r²SCAN+rVV10", "starting_structure": "a measured one from the Crystallography Open Database"}, "values": {"electron_frohlich_coupling": 2.15, "electron_polaron_binding_meV": 54, "electron_polaron_mass_m_e": 1.5, "hole_frohlich_coupling": 3.48, "hole_polaron_binding_meV": 88, "hole_polaron_mass_m_e": 5.7, "mean_longitudinal_polar_phonon_meV": 24}, "ground_state": {"method": "r²SCAN+rVV10", "program": "dft", "energy_above_hull_meV_per_atom": 0, "magnetic_order": "none"}, "notes_on_the_results": {"notes": ["ε∞ is 4.99 and ε₀ is 8.87, and 1/ε∞ − 1/ε₀, as a mean over directions, is 0.0878. The longitudinal polar modes that screen most lie between 11 and 45 meV. One mean stands for them only roughly.", "Electrons, at a point near k = (0, 0, 0.4): the conductivity mass is 0.90, and α uses ⟨√m⟩² = 1.0. Summed over the polar modes, α is 2.15, and with a mean phonon of 24 meV the length √(ħ/2mω) is 12.3 Å. The polaron is bound by 53.5 meV, and its mass is 1.5. With the band's anisotropy, the coupling is taken to add to the polaron's mass as α = 2.55 would in a round band. By direction and band, the masses run from about 0.48 to 2.1 or more, so one mass stands for them only roughly.", "Holes, at the zone-boundary point k = (0, 0, 0.5): the conductivity mass is 2.6, and α uses ⟨√m⟩² = 2.6, over 2 bands. Summed over the polar modes, α is 3.48, and with a mean phonon of 24 meV the length √(ħ/2mω) is 7.8 Å. The polaron is bound by 87.6 meV, and its mass is 5.7. The bands' mixing, which is left out, would make the polaron heavier."]}, "run_times": {"this_property": ["r²SCAN+rVV10 finite-difference Γ-point phonons with their ground state (32 atoms, 24 k-points): 6.6 min on 16 vCPUs (Intel Xeon).", "r²SCAN DFPT permittivity and Born charges with their ground state (32 atoms, 24 k-points, further k-points of its own for the field's response): 46 s on 16 vCPUs (AMD EPYC).", "r²SCAN+rVV10 single point with band energies, 2 runs (32 atoms, 18 k-points): 93 s (bands at 56 k-points) and 2.0 min (bands at 105 k-points) on 16 vCPUs (Intel Xeon).", "Together these used 2.9 vCPU-hours."]}}